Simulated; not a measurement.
{"formula": "Cu2MoS4", "space_group": "P-42m", "property": "point defect", "of": {"defect": "interstitial Mo"}, "method": {"name": "HSE06 supercell at one k-point, with the atoms held where r²SCAN+rVV10 left them after a search in PBEsol, and corrected for its size", "program": "VASP 6.6.1, with our DFT code for the band gap and the permittivities, and pydefect 0.10.1 for the correction"}, "notes": ["Charges from +4 to −2 were calculated, in a supercell of 56 atoms whose images lie 10.7 Å apart. There, at one mean-value k-point, away from Γ, VASP relaxed 22 defect structures with PBEsol, and then, with r²SCAN+rVV10, the best at each charge that the defect held. A relaxation stops, often at its first step in the second functional, once it is predicted to gain under 4 meV more in the first or 8 meV in the second, and that gain is counted. One that runs out of steps may have up to 50 meV left. The size correction (after Kumagai and Oba) uses a static permittivity of 5.0 to 7.7 by axis.", "VASP then ran HSE06 on five of the defect's structures and on the perfect cell, with the atoms held. Those are the states that were stable in r²SCAN or might become so, with any other spin that lay lowest in PBEsol but that neither of the two could hold, and the hybrid hasn't tested any other charge. The valence-band top is the perfect cell's highest level, moved by r²SCAN's step from its k-point to the true top, and the gap of 1.8 eV is HSE06's by our DFT code.", "Where Mo has a partly filled d or f shell, its levels are less sure, since its structures and spins come from semilocal functionals, and a hybrid too can misplace such a shell.", "Each charge's spin was chosen at a k-point that splits degenerate levels, and in PBEsol unless another came close there, so a higher one may be the true one. Only its likeliest places were calculated, so a lower one may have been missed. Only the nearest neighbours are listed, so longer bonds may be left out.", "The remaining notes are on the crystal's structure and ground state.", "r²SCAN+rVV10 puts Cu's and Ag's filled d levels too high, so such a compound's gap is typically 0.6 to 1.1 eV too narrow, and can close."], "caution": "Some of these results are doubtful; see the notes after them.", "structure": {"cell": {"a": 5.36, "c": 5.166}, "sites": [["Cu", "2e", 0.5, 0, 0], ["Mo", "1a", 0, 0, 0], ["S", "4n", 0.2404, 0.2404, 0.2494]], "relaxed_in": "r²SCAN+rVV10", "starting_structure": "a calculated one from the Alexandria database"}, "values": {"host_band_gap_eV": 1.83, "stable_charges": [2, 1, 0], "transition_levels": [{"charges": "+2/+1", "above_valence_band_eV": 0.43, "below_conduction_band_eV": 1.4}, {"charges": "+1/0", "above_valence_band_eV": 1.56, "below_conduction_band_eV": 0.27}]}, "ground_state": {"method": "r²SCAN+rVV10", "program": "our DFT code", "energy_above_hull_meV_per_atom": 75, "magnetic_order": "none"}, "notes_on_the_results": {"notes": ["As the Fermi level rises through the gap, the defect's charge goes from +2 to +1, then 0. (+2/+1) lies 0.43 eV above the valence-band top and 1.40 eV below the conduction-band bottom. (+1/0) lies 1.56 eV above the valence-band top and 0.27 eV below the conduction-band bottom. No negative state was found to be stable in the gap (though −1 misses by under 0.01 eV).", "Counting from the valence-band top, the study from r²SCAN+rVV10's energies, in the same gap, has (+2/+1) at 0.51 eV; (+1/0) at 1.35 eV; (0/−1) at 1.77 eV.", "At a charge of +2, with two unpaired electrons and 75% of the atoms' spin on one Mo, it has 5 S at 2.35 to 2.52 Å, 1 Mo at 2.75 Å and 2 Cu at 2.77 Å. At a charge of +1, with three unpaired electrons and 69% of the atoms' spin on one Mo, it has 5 S at 2.36 to 2.54 Å, 2 Cu at 2.79 Å and 1 Mo at 2.83 Å. At a charge of 0, it has 6 S at 2.42 to 2.71 Å, 1 Mo at 2.49 Å and 2 Cu at 2.71 Å.", "At a charge of −1, HSE06 leaves a force of 0.7 eV/Å, net of any in the perfect cell, on an atom of a localised state that misses being stable by 0.00 eV, so that state might gain up to some tenths of an eV by relaxing.", "In r²SCAN another spin lay about as low at a charge of +1, 0 and −1. The hybrid may not have been run with that spin, so such a charge may be more stable than it seems here.", "The remaining notes are on the crystal's structure and ground state.", "Another structure of this formula, one built by analogy with a form of Cu₂WS₄, in space group I-42m, lies 7 meV per atom below the crystal."], "on_the_method": {"known_error": "This sort of defect wasn't checked systematically, but donors' levels deeper than 0.1 eV were 0.3 eV from measured ones on average, and anion vacancies' 0.5 eV."}}, "run_times": {"this_property": ["Our DFT code, r²SCAN single point, 2 runs (7 atoms): 6 s (54 k-points) and 12 s (250 k-points) on 4 vCPUs (AMD EPYC).", "Our DFT code, r²SCAN single point with band energies, 2 runs (7 atoms, 54 k-points): 8 s (bands at 62 k-points) and 10 s (bands at 24 k-points) on 4 vCPUs (AMD EPYC).", "Our DFT code, HSE06 single point with band energies (7 atoms, 108 k-points, bands at 7 k-points): 61 s on 16 vCPUs (AMD EPYC).", "Our DFT code, r²SCAN single point with band energies (7 atoms, 128 k-points, bands at 4 k-points): 7 s on 4 vCPUs (Intel Xeon).", "Our DFT code, r²SCAN DFPT Γ-point phonons, permittivity and Born charges with their ground state (7 atoms, 96 k-points, further k-points of its own for the field's response): 15 s on 16 vCPUs (AMD EPYC).", "pydefect, finite-size charge corrections, 31 runs: 2 to 3 s each on 4 vCPUs (AMD EPYC), summing to 68 s.", "Its runs, timed or not, include those on the perfect crystal, and the semilocal search for the defect's structures."]}}